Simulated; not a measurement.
{"formula": "Ti2RhGa", "space_group": "P4/mmm", "property": "magnetic moments under pressure", "method": {"name": "r²SCAN, from cells of slightly less and more volume with the shape and atoms relaxed, at 0 K", "program": "dft", "known_error": "In our tests of r²SCAN on three strongly magnetic metals, the net moment's fall with pressure was within 12% of the measured one in two of them, but three times too small in YFe₂, and in 29 crystals whose d ln m/d ln V was 1 or more, another meta-GGA found no magnetic order in half, and typically differed by a factor of two in the rest."}, "notes": ["The remaining notes are on the crystal's structure and ground state.", "r²SCAN can give a metal moments that are too large, or that the real one lacks, and can choose the wrong order."], "caution": "The crystal's structure or ground state is in some doubt; see the notes after the results.", "structure": {"cell": {"a": 4.019, "c": 3.744}, "sites": [["Ti", "2e", 0, 0.5, 0.5], ["Rh", "1a", 0, 0, 0], ["Ga", "1c", 0.5, 0.5, 0]], "relaxed_in": "r²SCAN", "starting_structure": "a calculated one from the Alexandria database"}, "values": {"log_moment_slope_with_log_volume": 1.87, "hydrostatic_bulk_modulus_GPa": 152}, "ground_state": {"method": "r²SCAN", "program": "dft", "energy_above_hull_meV_per_atom": 67, "magnetic_order": "ferromagnetic", "kind_of_order_is_decided_in_this_method": false}, "notes_on_the_results": {"notes": ["With 2% less and more volume (steps of 0.02 in ln V), and the shape and atoms relaxed, in the same magnetic order, the pressure changes by +3.16 and −2.93 GPa, which is a bulk modulus of 152 GPa. Each 1% of volume changes a by 0.46% and c by 0.08%.", "The integral of the spin density's size, which is 0.37 μB per atom, changes by −3.91% when squeezed and by +3.56% when stretched, so d ln m/d ln V is 1.87. The net moment changes by −0.049 and +0.043 μB per formula unit.", "The remaining notes are on the crystal's structure and ground state.", "The magnetic order is undecided, since the lowest states are too close to rank with confidence."]}, "run_times": {"this_property": ["r²SCAN relaxation in a fixed cell, 7 runs (4 atoms, 3,528 k-points, spin-polarised, 1 step): 7 to 19 s each on 16 vCPUs, summing to 79 s."]}}